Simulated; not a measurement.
{"material": "amorphous Ge₄₅Ga₁₆Se₃₉", "family": "infrared chalcogenide glasses", "design": {"base": "Ge", "second": "Se", "second_percent": 39, "third": "Ga", "third_percent": 16, "fourth": null, "fourth_percent": 0}, "nominal_atomic_percent": {"Ga": 16.0, "Ge": 45.0, "Se": 39.0}, "method": "A learned potential (a NEP) cooled 6 melts of about 100 atoms (starting temperature 1200 K) at 0.7 K/ps, under 0.3 GPa, and another, PET-MAD, annealed them. r²SCAN+rVV10 then relaxed each glass's atoms and volume at 0 K. The melts were cooled under a load, which was chosen to bring six trial glasses near their measured densities. So fast a quench leaves more disorder than a real glass has, and the composition may really crystallise or unmix. The cells were relaxed in r²SCAN+rVV10 at one k-point, without spin, first by VASP and then more tightly by our DFT code, which moved a cell's atoms by up to 0.43 Å. The density, the neighbours, the spectrum and HSE06's levels are our DFT code's, of the cells as it left them. The moduli, the formation energy and any dielectric constant are VASP's, of the cells as VASP had left them. A cell counts as relaxed if no force is over 0.15 eV/Å. A learned potential proposes how the ions follow a strain or a field, and directions in which it slides are pinned. That can leave one cell's modulus a fifth too high. The moduli are Voigt's averages, an upper bound. Neighbours are counted within 0.4 Å of the sum of their covalent radii but not across four-membered rings, and their means are over the atoms. The mean bond length averages each kind of bond's median. The formation energy is from the elements' crystals and molecules, whose runs had their own cutoff and k-meshes, with no correction. The electrons' responses are plain r²SCAN's. The spectrum is our DFT code's, of independent electrons on a 2×2×2 mesh, with the empty bands raised by HSE06's shift. Tauc's line is fitted where α is 100,000 to 400,000 per cm. The index is at 1550 nm, from that spectrum alone. The index leaves out the defects' absorption, below the Tauc gap or under 0.25 eV in r²SCAN. From that cut up to the foot of the range of Tauc's fit, or to 0.2 eV above the cut if that is higher, ε₂ is capped by a curve of Tauc's form, (1 − cut/E)², which is scaled to meet the spectrum there, so that ε₂ falls to zero with no step. That shape is a choice. The index's standard error holds the cut and the cap still. A nearly gapless cell's index can be a fifth from the others'. The gap between a cell's HSE06 levels is left out where its gap at Γ in r²SCAN+rVV10 is under 0.25 eV, as such a cell may have a lower state with spin. In plain r²SCAN the mean gap of the cells whose HSE06 gaps are given is 0.54 eV at Γ, but 0.29 eV on the spectrum's mesh, so a gap at Γ can overstate a cell's band gap.", "check_against_measurements": {"summary": "Against measurements on chalcogenide films and glasses, this method's mean error, and its root-mean-square error in a change, were: density 3% low and 4% (32 cases, and 1 with no value); Young's modulus 14% low and 20% (32 cases); index 7% high and 11% (18 cases); dielectric constant κ 4% high and 24% (8 cases, and 2 with no value); Tauc gap 22% low and 29% (27 cases). Over amorphous materials of all sorts, they were 1% high and 2% for 50 bond lengths, and 1% high and 13% for 53 coordination numbers. Between like materials the Tauc gap did no better than predicting no change. There were too few cases to judge dielectric constant κ. No formation energy or thermal conductivity was compared. The check didn't have the cap on the spectrum, or our DFT code's relaxation, spectra and levels, so the errors with those are untested.", "properties": {"density": {"bar": "met", "least_change_taken_as_resolved": "10%"}, "Young's modulus": {"bar": "missed, with an error in a change of 20%, against a bar of 13% and 44% for predicting no change", "least_change_taken_as_resolved": "22%"}, "refractive index": {"bar": "missed, with an error in a change of 11%, against a bar of 3.5% and 22% for predicting no change", "least_change_taken_as_resolved": "13%"}, "mean bond length": {"bar": "missed, with an error in a change of 2.7% among films, against a bar of 2% and 22% for predicting no change", "least_change_taken_as_resolved": "4%"}, "mean coordination number": {"bar": "missed, with an error in a change of 13% (15% among films), against a bar of 10% and 69% for predicting no change", "least_change_taken_as_resolved": "17%"}}, "failed": {"Tauc gap, between like materials": "an error in a change of 29%, against a bar of 9% and 24% for predicting no change"}}, "density_g_per_cm3": {"mean": 4.98, "standard_error": 0.02, "cells": 6}, "youngs_modulus_gpa": null, "refractive_index": {"mean": 3.622, "standard_error": 0.041, "cells": 6}, "tauc_gap_ev": {"mean": 0.82, "standard_error": 0.047, "cells": 6}, "mean_coordination": {"mean": 3.4, "standard_error": 0.012, "cells": 6}, "mean_bond_length_angstrom": {"mean": 2.469, "standard_error": 0.003, "cells": 6}, "formation_energy_ev_per_atom": {"mean": -0.183, "standard_error": 0.004, "cells": 6}, "reuss_lower_bound_on_youngs_modulus_gpa": null, "neighbours": {"Ga": {"Ge": {"number": 0.99, "median_distance_angstrom": 2.466}, "Se": {"number": 3.031, "median_distance_angstrom": 2.452}}, "Ge": {"Ga": {"number": 0.352, "median_distance_angstrom": 2.466}, "Ge": {"number": 2.281, "median_distance_angstrom": 2.485}, "Se": {"number": 1.207, "median_distance_angstrom": 2.471}}, "Se": {"Ga": {"number": 1.244, "median_distance_angstrom": 2.452}, "Ge": {"number": 1.393, "median_distance_angstrom": 2.471}}}, "spectrum": {"note": "Near and below the gap it includes the defect states that so fast a quench leaves. There one cell's transition can dominate, and so coarse a mesh can exaggerate it.", "photon_energy_ev": [0.3, 0.8, 1.3, 1.8, 2.3, 2.8, 3.3, 3.8], "epsilon_2": [0.0, 2.979, 3.882, 6.131, 8.383, 10.499, 11.518, 12.554]}, "each_cells_hse06_gap_between_levels_at_gamma_ev": [0.914, null, 0.806, 0.441, 1.109, 0.683], "hse06_shift_of_the_spectrum_ev": 0.325, "each_cells_refractive_index": [3.704, 3.672, 3.659, 3.452, 3.543, 3.697], "notes_on_the_results": {"why_null": "Values of youngs_modulus_gpa and reuss_lower_bound_on_youngs_modulus_gpa that aren't known to be sound are left out.", "remarks": ["Cell 1 gave no response to a field. As VASP had left it, its gap in r²SCAN is under 0.25 eV, which is too narrow for a finite field.", "Cell 2 gave no response to a field. As VASP had left it, its gap in r²SCAN is under 0.25 eV, which is too narrow for a finite field.", "Cell 4 gave no response to a field. As VASP had left it, its gap in r²SCAN is under 0.25 eV, which is too narrow for a finite field.", "HSE06's highest filled and lowest empty levels at Γ may be a defect's.", "HSE06's shift is how much further apart it puts the six levels on each side of the gap, on average, than r²SCAN does.", "Tauc's line is fitted to the cells' mean r²SCAN spectrum of independent electrons, raised by HSE06's shift, where α is 100,000 to 400,000 cm⁻¹.", "The cells that have a spectrum have a mean density of 4.980 g/cm³.", "The index depends on the place and the shape of its cut. With a linear ramp from 0.2 eV below the cut to 0.2 eV above it, in place of the cap, it would be 3.808."]}, "run_times": ["melt and quench on a learned NEP in LAMMPS, and an anneal on PET-MAD-S 1.6, 6 runs (100 atoms): 1,184 to 1,480 s each on 4 vCPUs (AMD EPYC).", "r²SCAN+rVV10 relaxation in our DFT code, 6 runs (100 atoms): 72 to 147 s each on 8 vCPUs (AMD EPYC, Intel Xeon).", "r²SCAN optical spectrum and HSE06 levels in our DFT code, 6 runs (100 atoms): 101 to 328 s each on 16 vCPUs (AMD EPYC, Intel Xeon)."]}